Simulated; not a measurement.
{"property": "capture of carriers at a defect's level", "host": "α-quartz SiO₂", "formula": "SiO2", "space_group": "P3_221", "defect": "Hf on a site of Si next to Zr on a site of Si", "symbol": "Hf_Si–Zr_Si", "level": "(0/-1)", "method": "Every value is calculated by DFT, and not measured, in our plane-wave PAW DFT code. Each is under its method's name: the screened hybrid HSE06; DD-r²SCAN, which is r²SCAN with a share of 1/ε∞ = 0.417 of unscreened exact exchange; the middle-range hybrid HISS; or plain r²SCAN, whose gap is too narrow. The cell has 144 sites, on r²SCAN's lattice, with one mean-value k-point and smooth cutoffs centred on 510 eV (HSE06 and HISS) and 540 eV (DD-r²SCAN and r²SCAN). Each charge's start came from a search of many sites, shapes and spins in r²SCAN and HSE06, on an earlier build. HSE06 relaxed those starts. To find two states that a downhill path joins, one charge's structure is then given the other charge and relaxed. Each method relaxed both states at those spins, and followed each along the line through the minima, with closed shells kept unpolarised. Lower electronic states were searched for at both minima's structures, and not at the other points. The points take a looser SCF tolerance than the default, which moved a test's energy by under 0.2 meV. Where the carrier leaves its orbital on the defect, the difference of the two curves is extended as a straight line. Levels have Kumagai and Oba's correction (Phys. Rev. B 89, 195205), and count from that method's own band edges. The ions beyond the cell are added, as a second vibration that a point charge displaces, to the relaxation energies, Huang–Rhys factors, light, barriers and cross-sections. Cross-sections follow Alkauskas, Yan and Van de Walle (Phys. Rev. B 90, 075202), on each method's anharmonic curves. All take HSE06's electron–phonon coupling with the bands within 26 meV of the edge, uncorrected for the cell's charge, and a point charge's Sommerfeld factor at HSE06's harmonic mean mass. That analysis is by our own code. There is no spin–orbit coupling, dispersion term, vibrational entropy or narrowing of the gap by vibrations.", "lab_check": {"result": "This kind missed most of the marks that were set before it was compared with measurements. Only its levels passed. The figures are HSE06's, mostly for Si, Ge and GaN, and no gate oxide or silicon nitride was checked.", "levels": "Passed in HSE06 and DD-r²SCAN, and missed in the other two. 55 of 57 were found, and missed by 0.13 eV on average (10% of the gap), and by up to 0.67. DD-r²SCAN's missed by 0.13, HISS's by 0.18 and r²SCAN's by 0.28. Differences within a host missed by 0.14 eV, which is 90% of their mean size, though those over 0.2 eV had the right sign in 93% of pairs. The only three in oxides (Ga₂O₃ and ZnO) were all about 0.4 eV too shallow (34 to 71% of their depth). HSE06's gaps of GaN and AlN are 8% too narrow, and the other hybrids' 5 to 16% too wide. Oxides' gaps may be further off.", "relaxation_energies": "Missed. 20 were too large by 0.17 eV on average (53% of the measured mean), as an offset and not a factor, and the other hybrids' were larger still. In GaN about 0.07 eV of that comes from how the measured ones are defined. Changes within a host were good to 28%, and those over 0.1 eV had the right sign in 96% of pairs. Ten phonon energies were 37% too low, largely as they leave out the ions beyond the cell.", "light": "Missed. All 16 energies were too low, by 0.45 eV on average (17%; DD-r²SCAN's missed by 12% and HISS's by 11%) and by up to 1.3 in ZnO, though changes over 0.2 eV within a host all had the right sign. Ten widths in GaN were within 11% on average, but their order was unreliable.", "cross_sections": "Missed badly. 30 of 44 got a value. The 16 that release under three times their relaxation energy were off by a median factor of 10, and by up to 10⁵. The other 14 were off by a median factor of about 6,000, and by up to 10¹⁰ or more, nearly all too low, as were all 7 at attractive centres.", "barriers": "Missed. The cross-sections' own had a value for only 11, which missed by 0.02 eV on average, or as much as their size. Of the 16 classical barriers on the curves, 8 were under 0.1 eV, and the rest were 0.12 to 2.3 eV. So a high barrier or a small cross-section here doesn't show that the real capture is slow."}, "known_error": "A random sample, of 69 levels of 25 defects, was repeated in HSE06 in a cell about twice as large, at one k-point. In gaps over 2 eV the levels moved by 0.3% of the gap on average, the relaxation energies by 1.5% of their mean and the barriers by 5% of theirs. In narrower gaps those were 1.3%, 7% and 27%, the last mostly in a few cases. Cross-sections typically moved under twofold, but at worst by over 10⁵ (in Ge). By the later, fuller set of those repeats, about one in nine distances between the minima, and one in seven Huang–Rhys factors, moved by 10% or more. Searching 26 crossings in all coordinates changed their barriers by about 20% of their mean, and lowered 5 by over 0.1 eV. In a small cell, VASP's HSE06 repeated 172 sums of the two relaxation energies to 0.3% of their mean in the wider gaps, and to 0.5% in the narrower. In one more it ended in another electronic state, and was 55% higher. A barrier that rests on an extended curve is rough. Searching 61 defects again, with three times the random moves, found a lower state at 7 of their 183 stable charges (4%).", "definitions": "Q is the mass-weighted distance along the straight line from the higher charge's minimum (x = 0) to the lower's (x = 1). A charge's relaxation energy is its energy at the other's structure above its own minimum. Its phonon energy is from the cell's curvature along Q about that minimum, and its Huang–Rhys factor counts the phonons in its relaxation. A barrier on the curves is the least classical energy at which the two states meet, with the carrier at its band's edge. Tunnelling or a crossing off the line can make a real activation energy far lower, and a repulsive centre's field adds to it. Marcus's is (released − λ)²/4λ, for the mean relaxation energy λ, where the two are within twofold. A capture is inverted if it releases more than the final charge's relaxation energy. Light's energies are vertical ones, between the level and that band's edge. They're given where they lie in the gap and both charges keep the carrier on the defect, and don't show that it glows. A width is at half height, for a Gaussian. It takes one vibration along the line for all those in the cell, and so is narrower than they would give wherever soft and stiff ones both take part. A cross-section is for direct capture by many phonons alone, into one final structure, and is the coefficient over √(3kT/m), with the density-of-states mass. It leaves out capture through excited or hydrogen-like states, other vibrations, Auger capture and light, so a real one can be far larger. The carrier is taken to be in its band, though many oxides trap holes by themselves. A host's atom between the sites, with an empty site beside it, has sometimes just swung aside by about 1 Å, with its bonds whole. A small v is a vacancy.", "notes_with_values_in_HSE06_unless_they_name_another_method": ["Some of these results are doubtful; see the notes after them."], "band_gap_eV": {"HSE06": 7.82, "DD-r²SCAN": 10.58, "HISS": 8.97, "r²SCAN": 6.61}, "level_above_valence_band_eV": {"HSE06": 6.96, "DD-r²SCAN": 8.66, "HISS": 7.71, "r²SCAN": 6.0}, "distance_between_the_minima_u½Å": {"HSE06": 4.96, "DD-r²SCAN": 5.15, "HISS": 5.14, "r²SCAN": 4.98}, "longest_move_of_an_atom_Å": {"HSE06": 0.52, "DD-r²SCAN": 0.54, "HISS": 0.54, "r²SCAN": 0.52}, "part_of_each_relaxation_energy_from_ions_beyond_the_cell_eV": 0.33, "states": [{"charge": 0, "net_spin_μB": 0, "structure_in_HSE06": "One Zr lies 0.49 Å from a 4-fold site of Si, with 4 O at 1.91 to 1.93 Å. One Hf lies on a 4-fold site of Si, with 4 O at 1.91 to 1.93 Å. Those two atoms are 3.50 Å apart.", "relaxation_energy_eV": {"HSE06": 1.87, "DD-r²SCAN": 2.05, "HISS": 2.01, "r²SCAN": 1.8}, "phonon_energy_meV": {"HSE06": 23, "DD-r²SCAN": 23, "HISS": 23, "r²SCAN": 22}, "Huang_Rhys_factor": {"HSE06": 71.0, "DD-r²SCAN": 77.0, "HISS": 76.0, "r²SCAN": 69.0}}, {"charge": -1, "net_spin_μB": 1, "structure_in_HSE06": "One Zr lies on a 4-fold site of Si, with 4 O at 1.97 to 2.00 Å. One Hf lies on a 4-fold site of Si, with 4 O at 1.92 to 1.96 Å. Those two atoms are 3.06 Å apart.", "relaxation_is_a_rough_one_from_an_extended_curve_in": "HSE06, HISS and r²SCAN", "relaxation_energy_eV": {"HSE06": 2.07, "DD-r²SCAN": 2.07, "HISS": 2.08, "r²SCAN": 1.89}, "phonon_energy_meV": {"HSE06": 29, "DD-r²SCAN": 30, "HISS": 29, "r²SCAN": 28}, "Huang_Rhys_factor": {"HSE06": 63.0, "DD-r²SCAN": 61.0, "HISS": 62.0, "r²SCAN": 58.0}}], "electron_capture": {"reaction": "Hf_Si–Zr_Si(0) + e⁻ → Hf_Si–Zr_Si(-1)", "centre": "neutral", "energy_released_eV": {"HSE06": 0.87, "DD-r²SCAN": 1.92, "HISS": 1.26, "r²SCAN": 0.61}, "barrier_rests_on_an_extended_curve_in": "HSE06, DD-r²SCAN and r²SCAN", "barrier_on_the_curves_eV": {"DD-r²SCAN": 0.01}, "Marcus's_barrier_eV": {"HSE06": 0.16, "DD-r²SCAN": 0.0, "HISS": 0.07, "r²SCAN": 0.21}, "absorbed_light_that_frees_the_carrier_eV": {"HSE06": 2.74, "DD-r²SCAN": 3.97, "HISS": 3.27, "r²SCAN": 2.41}, "doubts_on_the_cross_section": "A value over 8.7e-14 cm² passes what s-wave scattering allows at 300 K, so it only shows that the capture is very fast.", "direct_multiphonon_cross_section_at_300_K_cm²": {"HSE06": 2.1e-16, "DD-r²SCAN": 1.2e-13, "HISS": 4.4e-15, "r²SCAN": 2.6e-17}, "its_range_among_the_hybrids_in_decades": 2.8, "in_HSE06": {"coupling_eV_per_u½Å": 0.075, "coupling_taken_at": "Hf_Si–Zr_Si(-1)", "Sommerfeld_factor_at_300_K": 1.0, "coefficient_at_300_K_cm³_per_s": 3.5e-09, "cross_section_cm²": {"150 K": 8.8e-18, "450 K": 8e-16}, "its_activation_energy_near_300_K_eV": 0.1}}, "hole_capture": {"reaction": "Hf_Si–Zr_Si(-1) + h⁺ → Hf_Si–Zr_Si(0)", "centre": "attractive", "energy_released_eV": {"HSE06": 6.96, "DD-r²SCAN": 8.66, "HISS": 7.71, "r²SCAN": 6.0}, "barrier_on_the_curves_eV": {"HSE06": "over 2.5", "DD-r²SCAN": "over 2.5", "HISS": "over 2.5", "r²SCAN": "over 2.5"}, "Marcus's_barrier_eV": {"HSE06": "over 2.5", "DD-r²SCAN": "over 2.5", "HISS": "over 2.5", "r²SCAN": 2.33}, "emitted_light_eV": {"HSE06": 5.08, "DD-r²SCAN": 6.61, "HISS": 5.71, "r²SCAN": 4.19}, "its_width_at_0_K_eV": {"HSE06": 0.63, "DD-r²SCAN": 0.65, "HISS": 0.65, "r²SCAN": 0.62}, "doubts_on_the_cross_section": "In HSE06 the capture releases over three times its relaxation energy, where one vibration gives far too little, and other routes usually take over. An attractive centre often captures much faster through its hydrogen-like states.", "direct_multiphonon_cross_section_at_300_K_cm²": {"HSE06": "under 1e-24", "DD-r²SCAN": "under 1e-24", "HISS": "under 1e-24", "r²SCAN": "under 1e-24"}, "in_HSE06": {"coupling_eV_per_u½Å": 0.019, "coupling_taken_at": "Hf_Si–Zr_Si(-1)", "Sommerfeld_factor_at_300_K": 63.0}}, "agreement_between_methods": {"the_level_lies": {"in the gap's upper half": "HSE06, DD-r²SCAN, HISS and r²SCAN"}, "the_lower_barrier_on_the_curves_is": {"the electron's": "HSE06, DD-r²SCAN, HISS and r²SCAN"}, "the_electron's_capture_is": {"not inverted": "HSE06, DD-r²SCAN, HISS and r²SCAN"}, "the_hole's_capture_is": {"inverted": "HSE06, DD-r²SCAN, HISS and r²SCAN"}, "range_of_λ_among_the_hybrids_as_percent_of_its_mean": 4}, "atoms_in_HSE06": {"orbital_that_takes_the_carrier": "By Löwdin's projections at x = 0.4 and one k-point, which can make like atoms differ, it has 56% on Zr1 (mostly d) and 17% on Hf1 (mostly d), and 2% on the half of the atoms that is furthest from the defect.", "bonds_and_near_distances_that_change_most_Å_from_0_to_-1": ["Zr1–Hf1 3.50 → 3.07", "O1–Zr1 1.911 → 1.981", "O6–Zr1 1.932 → 1.999", "O4–Zr1 1.927 → 1.969", "O2–Hf1 1.918 → 1.958", "O7–Zr1 1.935 → 1.974", "O5–Hf1 1.927 → 1.958"], "columns": "atom | place at x = 0, in Å from the defect's middle | move to x = 1, in Å | moments at x = 0 and 1, in μB | Bader charges likewise", "nearest_atoms": ["Zr1 | -0.41 1.37 1.02 | 0.03 -0.23 -0.18 | 0.00 0.48 | 2.68 2.28", "Hf1 | 0.41 -1.37 -1.02 | -0.07 0.11 0.07 | 0.00 0.26 | 2.71 2.53", "O1 | -0.65 0.08 -0.38 | -0.47 -0.13 -0.18 | 0.00 0.06 | -1.27 -1.32", "O2 | -0.68 -2.79 -1.70 | 0.06 -0.05 0.12 | 0.00 0.02 | -1.51 -1.53", "O3 | 1.59 -0.72 -2.39 | -0.08 0.04 0.01 | 0.00 0.00 | -1.50 -1.53", "O4 | -1.05 2.94 0.10 | 0.14 -0.12 -0.14 | 0.00 0.02 | -1.51 -1.53", "O5 | 1.53 -2.00 0.42 | -0.02 -0.02 0.01 | 0.00 0.03 | -1.51 -1.55", "O6 | 1.46 1.33 1.50 | -0.07 0.24 0.16 | 0.00 0.04 | -1.51 -1.56", "O7 | -1.46 0.54 2.42 | 0.05 -0.12 -0.06 | 0.00 0.01 | -1.50 -1.53"]}, "curves_in_HSE06": {"columns": "x | Q in u½Å | the cell's energy in eV above its own minimum, of Hf_Si–Zr_Si(0) | of Hf_Si–Zr_Si(-1). Brackets mark a point that the curve leaves out, as one charge's electrons are changing their state there or before it, and a dash one that wasn't obtained.", "points": ["-1.19 | -5.88 | 2.628 | –", "-0.90 | -4.48 | 1.428 | –", "-0.61 | -3.05 | 0.623 | –", "-0.31 | -1.52 | 0.147 | (1.510)", "0.00 | 0.00 | 0.000 | (1.311)", "0.20 | 0.99 | 0.059 | (1.085)", "0.40 | 1.98 | 0.237 | 0.712", "0.60 | 2.98 | 0.537 | 0.347", "0.80 | 3.97 | 0.967 | 0.093", "1.00 | 4.96 | 1.542 | 0.000", "1.25 | 6.20 | 2.486 | 0.162", "1.48 | 7.32 | 3.580 | 0.617", "1.71 | 8.46 | 4.949 | 1.414", "1.94 | 9.63 | 6.637 | 2.612"]}, "host_crystal": {"primitive_cell_Å": ["4.9192 0.0000 0.0000", "-2.4596 4.2602 0.0000", "0.0000 0.0000 5.4160"], "supercell_matrix": [[-2, 1, 0], [-2, -3, 0], [2, 1, 2]], "nearest_image_Å": 13, "means_over_directions_in_r²SCAN": {"optical_permittivity": 2.4, "static_permittivity": 4.5, "mean_longitudinal_optical_phonon_meV": 124}, "masses_of_one_band_and_valley_in_HSE06": {"electron": {"density_of_states": 0.49, "harmonic_mean": 0.49}, "hole": {"density_of_states": 4.2, "harmonic_mean": 3.0}}}, "notes_on_the_results": {"notes_with_values_in_HSE06_unless_they_name_another_method": ["This Hf_Si–Zr_Si(0) lies 0.06 eV above the lowest that was found at that charge, and so is metastable. The level between the two charges' lowest states is at 7.02 eV from the valence band's edge.", "The search for starts, in HSE06 or r²SCAN, met a state well under its own lowest Hf_Si–Zr_Si(-1), at this charge or another, in which the host had rearranged further or another defect had formed. That state wasn't taken as a start.", "In the search for starts this pair at 0 lay above its separated parts at every Fermi level, so there it isn't bound, and would last only while they can't move.", "In DD-r²SCAN the carrier changes its orbital on the defect between the minima. The curves keep to one orbital, so barriers beyond that change are less sure.", "A level that involves a strongly relaxed state can depend on the cell. "]}, "run_times": ["HSE06 relaxation and search for lower electronic states in our DFT code, 4 runs (144 atoms): 19 to 59 s each on one H100.", "HSE06 in our DFT code: both charges' relaxations, the points of both curves, and the searches for lower electronic states (144 atoms): 164 s on one H100.", "HSE06 relaxation of the perfect supercell, and band edges in the primitive cell, in our DFT code (144 atoms): 15 s on one H200.", "HSE06 electron–phonon couplings with the band edges in our DFT code (144 atoms): 118 s on one H100.", "DD-r²SCAN in our DFT code: both charges' relaxations, the points of both curves, and the searches for lower electronic states (144 atoms): 236 s on one H100.", "DD-r²SCAN relaxation of the perfect supercell, and band edges in the primitive cell, in our DFT code (144 atoms): 14 s on one H200.", "HISS in our DFT code: both charges' relaxations, the points of both curves, and the searches for lower electronic states (144 atoms): 230 s on one H100.", "HISS relaxation of the perfect supercell, and band edges in the primitive cell, in our DFT code (144 atoms): 24 s on one H200.", "r²SCAN in our DFT code: both charges' relaxations, the points of both curves, and the searches for lower electronic states (144 atoms): 551 s on 32 vCPUs (AMD EPYC 9755).", "r²SCAN relaxation of the perfect supercell, and band edges in the primitive cell, in our DFT code (144 atoms): 10 s on 32 vCPUs (AMD EPYC)."]}